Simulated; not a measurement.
{"formula": "GeSe", "space_group": "Pnma", "property": "a dopant's or impurity's charge states, levels and formation energy", "of": {"defect": "Bi on Se's site"}, "series": ["Guests on Se's site in GeSe (Pnma)", "Bi on Se's site in different crystals"], "results": {"r²SCAN+rVV10": {"method": {"name": "r²SCAN+rVV10 supercell at one k-point, searched from several starting structures in PBEsol, corrected for its size, and set against HSE06's band edges, with the energies of the states that are stable or nearly so from a larger supercell of 96 atoms at four k-points", "program": "VASP 6.6.1 for the supercells and the alignment of the band edges, and our DFT code for the host's permittivities, gap in HSE06 and competing phases, with our own scripts for the search, the relaxations and the size correction", "known_error": "As it's run here, 23 levels of single acceptors were 0.20 eV from measured ones on average, or 48% of their mean depth, and mostly too deep. It gave no value for 1 more, which may be the harder ones. The tests of the method as it's run here weren't blind: the calculation, and our rules for which values count, were refined after results on those cases had been seen, though nothing was fitted to them. With earlier builds and no larger supercell, a blind test missed our pass mark on 15 acceptors, whose depths were 0.20 eV from measured ones on average (75% of the mean depth), and mostly too large. Formation energies were checked only for 8 interstitial 3d metals in Si, and were 0.43 eV (16%) from measured ones on average, and mostly too low.", "formation_energies": "They are VASP's, all lowered by 0.01 eV, which is our DFT code's difference from it on single points at a charge of −1, each with its own elements. That is because VASP's PAW files here are lighter."}, "values": {"host_band_gap_in_HSE06_eV": 1.36, "stable_charges": [1, -1], "further_charges_may_be_stable": true, "transition_levels": [{"charges": "+1/-1", "above_valence_band_eV": 0.28, "below_conduction_band_eV": 1.08}], "formation_energy_with_fermi_level_at_valence_band_top_eV": {"+3": 1.84, "+2": 1.91, "+1": 1.8, "0": 2.09, "-1": 2.35}, "formation_energy_with_fermi_level_in_mid_gap_eV": 1.67, "growth_for_these_energies": {"favours_the_defect": "most", "chemical_potentials_from_elements_at_0_K_eV": {"Bi": -0.42, "Se": -0.45}, "in_equilibrium_with": ["the phases into which the crystal would decompose, in its place", "elemental Ge", "solid GeSe₂ from the Materials Project", "solid Bi₂Se₃ from the Materials Project"]}}, "bader_charges": {"method": "Bader's partition of r²SCAN+rVV10's density in our DFT code, on VASP's structures and spins, in units of e. They are usually much smaller than formal charges.", "by_the_cell's_charge": {"+1": {"guest": 0.24, "atom_that_it_replaces": -0.69, "nearest_neighbours": [{"element": "Ge", "count": 5, "mean_charge": 0.58, "in_the_perfect_crystal": 0.69}, {"element": "Se", "count": 1, "mean_charge": -0.65, "in_the_perfect_crystal": -0.69}]}, "−1": {"guest": -0.11, "atom_that_it_replaces": -0.69, "nearest_neighbours": [{"element": "Ge", "count": 6, "mean_charge": 0.53, "in_the_perfect_crystal": 0.69}]}}}, "second_code": {"method": "Our DFT code repeated the stable states in r²SCAN+rVV10 as single points on VASP's structures and spins, with its own PAW files and its own energies of the elements. It then searched each for a lower electronic state, with the spin free and the atoms held. The structures, the band edges, any change in a larger supercell and any hydrogen-like estimate are taken from the first calculation, so those aren't checked.", "levels_above_valence_band": {"(+1/−1)": {"VASP_eV": 0.28, "dft_eV": 0.27, "difference_as_percent_of_the_gap": -0.5}}, "formation_energy_from_the_elements_in_mid_gap": {"VASP_eV": 1.7, "dft_eV": 1.7, "difference_as_percent": -0.4}, "search_by_charge": {"+1": "It found no state more than 0.05 eV lower.", "−1": "It found no state more than 0.05 eV lower."}}}, "HSE06": {"method": {"name": "HSE06 supercell at one k-point, with the atoms relaxed from where r²SCAN+rVV10 left them after a search in PBEsol, and corrected for its size, with r²SCAN+rVV10's changes of energy in a larger supercell of 96 atoms at four k-points", "program": "Our DFT code, after the semilocal runs in VASP 6.6.1, with our own scripts for the search, the relaxations and the size correction", "known_error": "As it's run here, 22 levels of single acceptors were 0.12 eV from measured ones on average, or 29% of their mean depth. It gave no value for 2 more, which may be the harder ones. The tests of the method as it's run here weren't blind: the calculation, and our rules for which values count, were refined after results on those cases had been seen, though nothing was fitted to them."}, "values": {"host_band_gap_eV": 1.37, "stable_charges": [1, 0, -1], "further_charges_may_be_stable": true, "transition_levels": [{"charges": "+1/0", "above_valence_band_eV": 0.23, "below_conduction_band_eV": 1.13}, {"charges": "0/-1", "above_valence_band_eV": 0.42, "below_conduction_band_eV": 0.95}], "capture_of_a_carrier": {"charge_before": 0, "captures": "electron", "zero_phonon_line_eV": 0.95, "relaxation_energy_eV": 0.2, "mean_phonon_energy_meV": 15, "huang_rhys_factor": 13.3, "classical_barrier_to_nonradiative_capture_eV": 0.72, "emission_peak_if_radiative_eV": 0.75, "emission_width_at_300_K_eV": 0.24}}}, "DD-RSH-CAM": {"method": {"name": "DD-RSH-CAM supercell at one k-point, with the atoms relaxed from where r²SCAN+rVV10 left them after a search in PBEsol, and corrected for its size, with r²SCAN+rVV10's changes of energy in a larger supercell of 96 atoms at four k-points", "program": "Our DFT code, after the semilocal runs in VASP 6.6.1, with our own scripts for the search, the relaxations and the size correction", "known_error": "As it's run here, 20 levels of single acceptors were 0.53 eV from measured ones on average, or 122% of their mean depth, and mostly too deep. We count that as a miss. It gave no value for 4 more, which may be the harder ones. The tests of the method as it's run here weren't blind: the calculation, and our rules for which values count, were refined after results on those cases had been seen, though nothing was fitted to them."}, "values": {"host_band_gap_eV": 1.31, "stable_charges": [1, 0, -1], "further_charges_may_be_stable": true, "transition_levels": [{"charges": "+1/0", "above_valence_band_eV": 0.25, "below_conduction_band_eV": 1.05, "doubt": "One of its states may have a widely spread carrier, so it is less sure"}, {"charges": "0/-1", "above_valence_band_eV": 0.43, "below_conduction_band_eV": 0.88, "doubt": "Its hole may be widely spread, which in so small a cell makes it too deep"}]}}}, "formation_energy_from_the_elements_in_mid_gap": {"about": "The guest comes from its element at 0 K, and any atom that it replaces returns to its own, so no compound limits their chemical potentials. The Fermi level is in the middle of HSE06's gap, and each method has its own lowest charge there. The elements have r²SCAN's structures and magnetic orders in each method, but for weak moments and moves worth under 0.05 eV, and any change that r²SCAN found in a larger supercell is added in each. Unless it's noted otherwise, the r²SCAN and rev-vdW-DF2 values are VASP's, shifted by our DFT code's difference from it on single points in r²SCAN. The HSE06 value comes from the same code and supercells as its levels, with no dispersion forces. The rev-vdW-DF2 value comes from single points in VASP on r²SCAN's structures and spins, at each charge within 0.5 eV of the lowest in r²SCAN. HSE06's and rev-vdW-DF2's formation energies haven't been checked against measurements.", "r²SCAN+rVV10": {"program": "VASP, shifted towards our DFT code", "charge": -1, "energy_eV": 1.7}, "HSE06": {"program": "our DFT code", "charge": -1, "energy_eV": 1.73, "by_charge_with_fermi_level_at_valence_band_top_eV": {"+1": 1.77, "0": 2.0, "−1": 2.42}}, "rev-vdW-DF2": {"program": "VASP, shifted towards our DFT code", "charge": -1, "energy_eV": 1.61}, "agreement": {"on_the_sign": "they agree", "spread_eV": 0.12, "spread_as_percent_of_the_mean_size": 7}}, "explaining_quantities": {"about": "These are for the first supercell, and the charges that came out stable, except those whose energy is only an estimate. Each functional relaxes from the last one's structure, and stops once it's predicted to gain under 8 meV more (16 in r²SCAN, after its first step), so distances may be a few hundredths of an Å off its own minimum, or still the last one's. One k-point can split bonds that should be equal, by as much as 6% for a soft centre in a narrow gap, and so a splitting of that size doesn't show a real distortion. A guest's move off its site may be false too. Orbitals are Kohn–Sham ones at the supercell's one k-point, which misses the band edges, and count from that functional's own valence-band top with no correction for the cell's charge, so they aren't transition levels. The nearest atoms needn't all be bonded.", "host_band_edges_on_r²SCAN+rVV10's_structure_with_the_mean_potentials_aligned": {"r²SCAN+rVV10": {"valence_band_top_eV": 0.0, "conduction_band_bottom_eV": 1.02}, "HSE06": {"valence_band_top_eV": -0.15, "conduction_band_bottom_eV": 1.21}}, "host_static_permittivity_in_r²SCAN_principal_values": [16.9, 17.6, 22.3], "r²SCAN+rVV10": {"moments_and_shares": "within VASP's atomic spheres", "nearest_atoms_of_the_replaced_atom_Å": {"Ge": [2.54, 2.55, 2.56]}, "by_charge": {"+1": {"nearest_atoms_Å": {"Ge": [2.81, 3.29, 3.32, 3.37, 3.44], "Se": [2.91]}, "guest_off_its_site_Å": 0.38, "largest_move_of_a_host_atom_Å": 0.83, "the_cell's_moment_μB": 0, "highest_filled_orbital": {"eV": -0.01, "percent_on_the_guest": 22}, "lowest_empty_orbital": {"eV": 0.95, "percent_on_the_guest": 32}}, "-1": {"nearest_atoms_Å": {"Ge": [3.27, 3.3, 3.31]}, "guest_off_its_site_Å": 0.2, "largest_move_of_a_host_atom_Å": 0.14, "the_cell's_moment_μB": 0, "highest_filled_orbital": {"eV": 0.16, "percent_on_the_guest": 21}, "lowest_empty_orbital": {"eV": 1.39, "percent_on_the_guest": 2}}}}, "HSE06": {"moments_and_shares": "Hirshfeld's and Voronoi's, in our DFT code", "nearest_atoms_of_the_replaced_atom_Å": {"Ge": [2.53, 2.55, 2.56]}, "by_charge": {"+2": {"is_settled": false, "nearest_atoms_Å": {"Ge": [2.8, 3.18], "Se": [2.79]}, "guest_off_its_site_Å": 0.66, "largest_move_of_a_host_atom_Å": 1.16, "the_cell's_moment_μB": 1, "moment_on_the_guest_μB": 0.2, "highest_filled_orbital": {"eV": 0.14, "percent_on_the_guest": 13}, "lowest_empty_orbital": {"eV": 0.61, "percent_on_the_guest": 16}}, "+1": {"nearest_atoms_Å": {"Ge": [2.83, 3.31, 3.32, 3.33, 3.43], "Se": [2.88]}, "guest_off_its_site_Å": 0.41, "largest_move_of_a_host_atom_Å": 0.84, "the_cell's_moment_μB": 0, "highest_filled_orbital": {"eV": 0.01, "percent_on_the_guest": 17}, "lowest_empty_orbital": {"eV": 1.36, "percent_on_the_guest": 22}}, "0": {"nearest_atoms_Å": {"Ge": [2.79, 3.27, 3.31]}, "guest_off_its_site_Å": 0.11, "largest_move_of_a_host_atom_Å": 0.34, "the_cell's_moment_μB": 1, "moment_on_the_guest_μB": 0.29, "highest_filled_orbital": {"eV": 0.1, "percent_on_the_guest": 16}, "lowest_empty_orbital": {"eV": 0.68, "percent_on_the_guest": 23}}, "-1": {"nearest_atoms_Å": {"Ge": [2.74, 3.28, 3.3, 3.31]}, "guest_off_its_site_Å": 0.2, "largest_move_of_a_host_atom_Å": 0.14, "the_cell's_moment_μB": 0, "highest_filled_orbital": {"eV": 0.18, "percent_on_the_guest": 16}, "lowest_empty_orbital": {"eV": 1.75, "percent_on_the_guest": 2}}}}, "DD-RSH-CAM": {"moments_and_shares": "Hirshfeld's and Voronoi's, in our DFT code", "nearest_atoms_of_the_replaced_atom_Å": {"Ge": [2.54, 2.55, 2.56]}, "by_charge": {"+2": {"is_settled": false, "nearest_atoms_Å": {"Ge": [2.82, 3.17], "Se": [2.81]}, "guest_off_its_site_Å": 0.65, "largest_move_of_a_host_atom_Å": 1.17, "the_cell's_moment_μB": 1, "moment_on_the_guest_μB": 0.18, "highest_filled_orbital": {"eV": 0.15, "percent_on_the_guest": 13}, "lowest_empty_orbital": {"eV": 0.64, "percent_on_the_guest": 15}}, "+1": {"nearest_atoms_Å": {"Ge": [2.84, 3.31, 3.32, 3.34, 3.43], "Se": [2.89]}, "guest_off_its_site_Å": 0.41, "largest_move_of_a_host_atom_Å": 0.84, "the_cell's_moment_μB": 0, "highest_filled_orbital": {"eV": 0.02, "percent_on_the_guest": 16}, "lowest_empty_orbital": {"eV": 1.31, "percent_on_the_guest": 22}}, "0": {"nearest_atoms_Å": {"Ge": [2.81, 3.26, 3.3]}, "guest_off_its_site_Å": 0.12, "largest_move_of_a_host_atom_Å": 0.35, "the_cell's_moment_μB": 1, "moment_on_the_guest_μB": 0.27, "highest_filled_orbital": {"eV": 0.13, "percent_on_the_guest": 16}, "lowest_empty_orbital": {"eV": 0.69, "percent_on_the_guest": 21}}, "-1": {"nearest_atoms_Å": {"Ge": [3.28, 3.3, 3.31]}, "guest_off_its_site_Å": 0.19, "largest_move_of_a_host_atom_Å": 0.15, "the_cell's_moment_μB": 0, "highest_filled_orbital": {"eV": 0.19, "percent_on_the_guest": 16}, "lowest_empty_orbital": {"eV": 1.69, "percent_on_the_guest": 2}}}}}, "structure": {"host": {"relaxed_in": "r²SCAN+rVV10", "relaxed_by": "our DFT code", "cell": {"a": 10.967, "b": 3.797, "c": 4.549}, "sites": [["Ge", "4c", 0.1245, 0.25, 0.1161], ["Se", "4c", 0.3517, 0.25, 0.9891]], "starting_structure": "a measured one from the Crystallography Open Database"}, "defect_in_r²SCAN+rVV10": {"supercell_vectors_Å": [[0.0, -3.797, -9.098], [0.0, -11.391, 0.0], [-10.967, 0.0, -4.549]], "the_16_nearest_atoms_from_the_guest_by_charge_Å": {"+1": [["Ge", 0.41, 1.84, -2.02], ["Ge", 0.04, -2.07, -1.9], ["Se", -1.84, 1.52, 1.68], ["Ge", -3.21, -0.47, 0.57], ["Ge", 0.47, -2.05, 2.57], ["Ge", 0.72, 1.76, 2.78], ["Ge", 3.06, -0.3, 1.53], ["Se", 3.38, 1.61, -0.14], ["Se", 0.01, 3.73, -0.42], ["Se", -2.21, -2.23, 2.06], ["Se", -2.08, 1.7, -2.62], ["Se", 3.34, -2.16, -0.2], ["Se", -0.18, -3.99, -0.32], ["Se", -2.29, -2.13, -2.68], ["Ge", -2.43, 3.5, 0.16], ["Ge", 2.98, -0.24, -3.05]], "-1": [["Ge", 0.26, 2.02, -1.85], ["Ge", 0.27, -2.0, -1.87], ["Ge", -2.72, -0.03, 0.47], ["Ge", 0.17, -1.9, 2.66], ["Ge", 2.84, -0.13, 1.67], ["Ge", 0.15, 1.92, 2.69], ["Se", 3.25, 1.8, 0.02], ["Se", -2.34, -1.95, 2.14], ["Se", -2.35, 1.9, 2.17], ["Se", -2.22, 1.91, -2.43], ["Se", 3.24, -2.02, 0.02], ["Se", -0.16, 3.83, -0.13], ["Se", -0.15, -3.84, -0.14], ["Se", -2.22, -1.97, -2.46], ["Ge", 2.87, -0.12, -2.89], ["Se", -0.12, -0.02, 4.33]]}}}, "notes": {"on all the methods": ["Charges from +3 to −1 were calculated, in a supercell of 48 atoms whose images lie 9.9 Å apart. There, at one mean-value k-point, away from Γ, VASP relaxed 98 defect structures with PBEsol, and then, with r²SCAN+rVV10, the best at each charge that the defect held. A relaxation stops, often at its first step in the second functional, once it is predicted to gain under 4 meV more in the first or 8 meV in the second (16 after its first step), and that gain is counted. One that runs out of steps may have up to 50 meV left. The size correction (after Kumagai and Oba) uses a static permittivity of 17 to 22 by axis. Of the structures in PBEsol, 52 began from random distortions, at charges of +3, +2, +1, 0 and −1, and six of these came to no usable end. Where PBEsol left other forms near the best there, the lowest few were relaxed in r²SCAN+rVV10 too. Last, eleven in PBEsol began from the best structure of a nearby charge. That stage found no clearly lower state that is counted. Since the first supercell's size can decide between close structures, four more of them, at charges of +3 and +1, were relaxed in r²SCAN+rVV10 in a larger one too. No clearly lower state came of that.", "Only the nearest neighbours are listed, so longer bonds may be left out.", "Every value leaves out spin–orbit coupling, which in r²SCAN+rVV10 narrows the host's gap by 0.02 eV (2%).", "The host was relaxed with its symmetry kept. On a coarser k-mesh that both codes took, VASP's gap with the supercell's PAW files differs from our DFT code's in HSE06 by −0.004 eV (−0.3%), and in DD-RSH-CAM by +0.037 eV (+2.8%).", "DD-RSH-CAM's share of exact exchange comes from the electronic permittivity in r²SCAN, and wasn't made self-consistent. Fitted to the screening in the random-phase approximation on r²SCAN's bands, its inverse range is 1.23 Å⁻¹.", "The search can still miss a lower structure. In 91 settled defects of a random sample, twelve further random starting structures at each charge that they held lowered the least energy at some Fermi level by over 0.1 eV in 11, in r²SCAN's first supercell. The median of those falls was 0.4 eV (17% of the gap), and the largest 1.9 eV. Counting unstable charges too, 27 of 424 states fell by over 0.1 eV. This record's values include no such further random structures.", "To scale any error here, 0.1 eV is 7.4% of this crystal's gap in HSE06. The tests and other runs of ours that the methods' notes cite mostly used earlier builds of the programs."], "on r²SCAN+rVV10": ["Aligned by the mean electrostatic potential, HSE06's valence-band top lies 0.15 eV below r²SCAN+rVV10's, and its conduction-band bottom 0.19 eV above r²SCAN+rVV10's, whose gap is 1.02 eV with the supercell's settings. Unless it is said below, a deep level stays put while those edges move, so its depth changes by that edge's shift.", "With r²SCAN+rVV10, VASP also relaxed the states that are stable or nearly so in a larger supercell, of 96 atoms whose images lie 14.2 Å apart, and corrected them likewise. That changed their energies by +0.29 eV at +3, +0.14 eV at +2, +0.09 eV at +1, −0.04 eV at 0 and −0.09 eV at −1. In that cell they and the perfect crystal were last relaxed with four k-points in place of one, which by itself changed their energies by up to 0.03 eV, except that a state with a trapped or a widely spread carrier kept one, and takes that change from a state without it. The results include those changes, while the structures and the relaxation that follows a capture are the first cell's. Any other charge takes the change of the nearest one that was repeated. Counting from the valence-band top, the first cell alone gave (+3/+1) at 0.08 eV; (+1/−1) at 0.37 eV.", "The level (+1/−1) takes more than one electron at once, but there the charge 0 lies 0.02 eV higher, so near that a negative U isn't shown.", "At a charge of +3 it or the atoms near it can rearrange, but the best such structure that was found misses being stable by 0.05 eV where it comes nearest: it has 2 Se at 2.79 to 2.91 Å and 3 Ge at 2.83 to 3.31 Å, where Se had 3 Ge at 2.56 Å, and lies 0.8 Å off the site, and 2 Ge atoms have moved 1.0 to 1.2 Å off their sites.", "These energies put the crystal 12 meV per atom above its competing phases of other formulas, which is within the functional's error, so it is taken as level with them, which narrows the chemical potentials' range or fixes them.", "The following capture's numbers are only for information, and aren't settled, since a carrier has a wide orbital, which so small a cell confines. At a charge of 0 the defect can capture an electron from the conduction-band bottom, which frees 1.10 eV. The atoms then move, by 4.6 amu^½ Å in mass-weighted distance. Any error in HSE06's gap passes into these energies. This capture is at the level (0/−1), 0.26 eV above the valence-band top and 1.10 eV below the conduction-band bottom. That isn't among the levels above, since the state at a charge of 0 misses being stable by 0.02 eV where it comes nearest.", "Spin–orbit coupling is left out, and could move a level in the 6p shell of Bi by half an eV or more, though hardly one in its 6s shell.", "At a charge of +2, where it isn't stable, the last carriers may be the band's own, which only so small a cell holds near the defect.", "The chemical potentials rest on energies at 0 K in r²SCAN+rVV10, by our DFT code, of the elements, the host and any competing phases, each relaxed within its symmetry and searched for lower magnetic states in small cells. Those phases were picked from lists of known and predicted crystals by earlier calculations and learned potentials' estimates, so one may have been missed. Unmeasured cells that seem to be only the host with a little of the guest weren't counted."], "on HSE06": ["Our DFT code then relaxed the perfect cell and five of the defect's structures in HSE06, on the same lattice but without dispersion forces. The perfect cell's atoms moved by up to 0.01 Å, which gained 0.01 eV, and the defect's structures were given the same moves beforehand. The valence-band top and the gap of 1.37 eV are HSE06's by our DFT code for the crystal's own cell, whose atoms were relaxed likewise, but on a k-mesh and with its symmetry kept. That widened the gap by 0.01 eV.", "A carrier is widely spread in the hybrid. In so small a cell such a hole's exchange with itself and the size correction tend to make its level too deep, and it may really be shallow. The levels beside a charge of +2 aren't settled.", "A charge of +2 isn't counted, since its last carriers are probably the band's own, which only so small a cell holds near the defect.", "At each structure's end our DFT code searched for a lower electronic state, with the net spin free. The atoms were held in that search, so it can miss a state that is lower only once they have moved. For the states that count it found none more than 0.03 eV lower.", "With r²SCAN+rVV10, VASP also relaxed the states that are stable or nearly so in a larger supercell, of 96 atoms whose images lie 14.2 Å apart, and corrected them likewise. That changed their energies by +0.29 eV at +3, +0.14 eV at +2, +0.09 eV at +1, −0.04 eV at 0 and −0.09 eV at −1. In that cell they and the perfect crystal were last relaxed with four k-points in place of one, which by itself changed their energies by up to 0.03 eV, except that a state with a trapped or a widely spread carrier kept one, and takes that change from a state without it. HSE06 wasn't run in that cell, and its energies at those charges are given the same changes. Any other charge takes the change of the nearest one that was repeated.", "As the Fermi level rises through the gap, the defect's charge seems to go from +2 to +1, then 0, then −1. (+2/+1) isn't settled, and came out 0.02 eV above the valence-band top and 1.35 eV below the conduction-band bottom. (+1/0) lies 0.23 eV above the valence-band top and 1.13 eV below the conduction-band bottom. (0/−1) lies 0.42 eV above the valence-band top and 0.95 eV below the conduction-band bottom.", "Counting from the valence-band top, the study from r²SCAN+rVV10's energies, in HSE06's gap of 1.36 eV on r²SCAN's structure, has (+1/−1) at 0.28 eV.", "The defect's own relaxation in HSE06 gained 0.03 eV at +3, 0.02 eV at +2, 0.03 eV at +1, 0.02 eV at 0 and 0.02 eV at −1. At a charge of +2 a carrier has a wide orbital, which in so small a cell gains up to 0.12 eV too much by exchange with itself, so it may be bound that much less.", "At a charge of 0 the defect can capture an electron from the conduction-band bottom, which frees 0.95 eV. The atoms then move, by 4.6 amu^½ Å in mass-weighted distance, and give 0.20 eV to phonons, so the emission peaks at 0.75 eV. Of that relaxation, 0.05 eV is the correction for the cell's size, mostly for the ions' polarisation beyond it. The motion and its forces are only those within the cell. By the forces that set off that motion, the phonons' mean energy is 15 meV, and so the Huang–Rhys factor is 13. That makes the band 0.13 eV wide at half its height in the cold, and 0.24 eV at 300 K. The two states' parabolas cross 0.72 eV up, which is the classical barrier to capture without light. Any error in HSE06's gap passes into these energies. Stiff modes rule the phonons' mean energy, so the Huang–Rhys factor is a lower bound. This hybrid's light, as it's calculated here, wasn't checked against measurement. This capture's relaxation rests on one k-point in the first supercell, and has no usable check on more. ", "Spin–orbit coupling is left out, and could move a level in the 6p shell of Bi by half an eV or more, though hardly one in its 6s shell. That near the valence-band top, and at so high a charge, (+2/+1) may not lie in the gap at all, given the error of the correction for the cell's size.", "The charge 0 is stable by only 0.09 eV, which is within this method's error, so it may not be stable at all."], "on DD-RSH-CAM": ["Our DFT code then relaxed the perfect cell and five of the defect's structures in DD-RSH-CAM, on the same lattice but without dispersion forces. The perfect cell's atoms moved by up to 0.01 Å, which gained 0.00 eV, and the defect's structures were given the same moves beforehand. The valence-band top and the gap of 1.31 eV are DD-RSH-CAM's by our DFT code for the crystal's own cell, whose atoms were relaxed likewise, but on a k-mesh and with its symmetry kept. That hardly changed the gap. DD-RSH-CAM's share of exact exchange falls from 100% at short range to 8% at long range, which is the inverse of the crystal's electronic permittivity, and is half way between at 0.4 Å.", "A carrier is widely spread in the hybrid. In so small a cell such a hole's exchange with itself and the size correction tend to make its level too deep, and it may really be shallow. The levels beside a charge of +2 aren't settled.", "A charge of +2 isn't counted, since its last carriers are probably the band's own, which only so small a cell holds near the defect.", "At each structure's end our DFT code searched for a lower electronic state, with the net spin free. The atoms were held in that search, so it can miss a state that is lower only once they have moved. For the states that count it found none more than 0.03 eV lower.", "With r²SCAN+rVV10, VASP also relaxed the states that are stable or nearly so in a larger supercell, of 96 atoms whose images lie 14.2 Å apart, and corrected them likewise. That changed their energies by +0.29 eV at +3, +0.14 eV at +2, +0.09 eV at +1, −0.04 eV at 0 and −0.09 eV at −1. In that cell they and the perfect crystal were last relaxed with four k-points in place of one, which by itself changed their energies by up to 0.03 eV, except that a state with a trapped or a widely spread carrier kept one, and takes that change from a state without it. DD-RSH-CAM wasn't run in that cell, and its energies at those charges are given the same changes. Any other charge takes the change of the nearest one that was repeated.", "As the Fermi level rises through the gap, the defect's charge seems to go from +2 to +1, then 0, then −1. (+2/+1) isn't settled, and came out 0.05 eV above the valence-band top and 1.25 eV below the conduction-band bottom. (+1/0) lies 0.25 eV above the valence-band top and 1.05 eV below the conduction-band bottom. (0/−1) lies 0.43 eV above the valence-band top and 0.88 eV below the conduction-band bottom.", "Counting from the valence-band top, the study from r²SCAN+rVV10's energies, in HSE06's gap of 1.4 eV, has (+1/−1) at 0.28 eV. That puts (+1/−1) 1.08 eV below HSE06's conduction-band bottom.", "The defect's own relaxation in DD-RSH-CAM gained 0.03 eV at +3, 0.02 eV at +2, 0.02 eV at +1, 0.02 eV at 0 and 0.01 eV at −1. At a charge of +2 and 0 a carrier has a wide orbital, which in so small a cell gains up to 0.14 eV too much by exchange with itself, so it may be bound that much less.", "The following capture's numbers are only for information, and aren't settled, since a carrier has a wide orbital, which so small a cell confines. At a charge of 0 the defect can capture an electron from the conduction-band bottom, which frees 0.88 eV. The atoms then move, by 4.5 amu^½ Å in mass-weighted distance, and give 0.17 eV to phonons, so the emission peaks at 0.70 eV. Of that relaxation, 0.05 eV is the correction for the cell's size, mostly for the ions' polarisation beyond it. The motion and its forces are only those within the cell. By the forces that set off that motion, the phonons' mean energy is 15 meV, and so the Huang–Rhys factor is 12. That makes the band 0.12 eV wide at half its height in the cold, and 0.23 eV at 300 K. The two states' parabolas cross 0.70 eV up, which is the classical barrier to capture without light. Any error in DD-RSH-CAM's gap passes into these energies.", "Spin–orbit coupling is left out, and could move a level in the 6p shell of Bi by half an eV or more, though hardly one in its 6s shell. That near the valence-band top, and at so high a charge, (+2/+1) may not lie in the gap at all, given the error of the correction for the cell's size.", "The charge 0 is stable by only 0.09 eV, which is within this method's error, so it may not be stable at all."]}, "run_times": ["HSE06 single point, with a search for lower states, in our DFT code, 2 runs (48 atoms): 67 to 141 s each on 8 vCPUs (AMD EPYC).", "HSE06 relaxation, with a search for lower states, in our DFT code, 6 runs (48 atoms): 84 to 1,297 s each on 8 vCPUs (AMD EPYC, Intel Xeon).", "HSE06 band edges of the host in our DFT code (8 atoms): 8 s on 16 vCPUs (AMD EPYC).", "HSE06 relaxation of the host's own cell in our DFT code (8 atoms): 38 s on 8 vCPUs (Intel Xeon).", "HSE06 band edges of the host in our DFT code (8 atoms): 20 s on 8 vCPUs (AMD EPYC).", "DD-RSH-CAM single point, with a search for lower states, in our DFT code, 2 runs (48 atoms): 121 to 209 s each on 8 vCPUs (AMD EPYC, Intel Xeon).", "DD-RSH-CAM relaxation, with a search for lower states, in our DFT code, 6 runs (48 atoms): 121 to 1,378 s each on 8 vCPUs (AMD EPYC, Intel Xeon).", "DD-RSH-CAM band edges of the host in our DFT code (8 atoms): 10 s on 16 vCPUs (AMD EPYC).", "DD-RSH-CAM relaxation of the host's own cell in our DFT code (8 atoms): 96 s on 8 vCPUs (Intel Xeon).", "DD-RSH-CAM band edges of the host in our DFT code (8 atoms): 53 s on 8 vCPUs (Intel Xeon).", "HSE06 single point of a reference in our DFT code, 2 runs (2 to 3 atoms): 16 to 17 s each on 8 vCPUs (AMD EPYC).", "r²SCAN+rVV10 single point, with a search for lower states, in our DFT code, 3 runs (48 atoms): 36 to 60 s each on 8 vCPUs (AMD EPYC).", "r²SCAN+rVV10 single point of a reference in our DFT code, 2 runs (2 to 3 atoms): 3 to 14 s each on 8 vCPUs (AMD EPYC, Intel Xeon)."]}